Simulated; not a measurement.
{"step": "CHCHCHCHC* → CHCHCHC* + CH*", "face": "RhAl(110)", "about": "Part of a network of reactions for the thermal atomic layer deposition of RhAl on itself. The slab was cut from the crystal at rev-vdW-DF2's lattice (a = 2.990 Å), and is 6.4 Å thick, with its lowest 50% of atoms held and Al and Rh outermost. In rev-vdW-DF2 it had the lowest surface energy of 8 endings of 5 low-index faces that aren't polar, each in its smallest cell, at chemical potentials midway between those of the film's equilibria with its two neighbouring solids. In rev-vdW-DF2's tests of this slab with Cl, CO and an adatom, a finer k-mesh than the energies' moved an energy of adsorption by up to 0.04 eV (2.3%), a wider cell (where the site was the same) by 0.009 eV (0.5%), and more held layers by 0.06 eV (3.7%), where the percentages are of those energies' mean size.", "method": "Plane-wave PAW DFT in our DFT code. rev-vdW-DF2 made the structures and vibrations, from starts that learned potentials proposed, and r²SCAN+rVV10, optB88-vdW and RPBE are single points on those structures. optB88-vdW is close kin to rev-vdW-DF2, so their agreement shows little, and RPBE has no dispersion, so it binds large fragments too weakly. A star marks what is adsorbed. Each fragment is alone in its cell on a clean face, where a film that grows is crowded and rough. Energies are electronic, with no zero-point energy unless they say so. The slab is Al32Rh32, with its lowest 32 atoms held, in a cell of 1.01 nm² by 22.5 Å, with a dipole correction. Its k-mesh is 2×2 shifted for structures and 3×3 for energies, which are extrapolated from a Gaussian smearing of 0.2 eV. Each energy had a search for lower electronic states. rev-vdW-DF2's also tested for a magnet, and the other methods have spin only where it found one. Wavenumbers are with the slab held still, so by the reduced mass the stretch of a bond to one of its atoms is too low, by up to about half where that atom is much the lighter. Reactants and products are each at their lowest found, and apart, from runs that aren't among those timed here. Atoms count as bonded within 1.22 times the sum of their covalent radii plus 0.1 Å, and hollows of different stacking aren't told apart.", "search": "The learned potential PET-MAD began 18 scans and 40 guesses with the bonds half made, and refined the lowest, which it also tried at 24 other places. Another learned potential climbed from 32 copies of the lowest tops. DFT tried 3 of the lowest paths, and a lower one may exist. Moves between sites and conformers are taken to be faster than the step. One calculator jumped between all these structures, which is the likely cause of any warning on its trajectory's energy.", "known_errors": ["Against 15 barriers of small molecules on Ru, Rh, Ir and NiAl, derived from measurements (three are those of functionals that match molecular beams, one of them RPBE), the mean absolute error was 0.41 eV (46% of the mean size) in rev-vdW-DF2, 0.50 (55%) in r²SCAN+rVV10, 0.35 (39%) in optB88-vdW and 0.16 (18%) in RPBE. On average rev-vdW-DF2 put the 7 from the gas 0.56 eV (77%) too low, the 5 splittings on the surface 0.29 eV (31%) too low and the 3 recombinations 0.28 eV (22%) too high. In rev-vdW-DF2, 29 differences between them of over 0.2 eV (0.87 on average) were 58% off, and 86% had the right sign. So rev-vdW-DF2 missed our pass mark (0.2 eV and 25%, with differences under 50% off and 85% right in sign). RPBE met it. Trends between faces are barely tested. No measured case had a halogen, a precursor or a large ligand, or was on Mo or a silicide.", "A random 162 steps were searched again on PET-MAD alone, about three times as hard and from another seed. In rev-vdW-DF2 its top was over 0.1 eV lower (about 14% of a typical barrier) in 24, and that much higher in 11. Only 10 of the lower ones were converged saddles that lead to the products, and those were at most 0.5 eV lower.", "As a test of the program alone, VASP made r²SCAN+rVV10 single points on the same structures for 1099 steps of smaller fragments without spin. Its barriers differed from our DFT code's by a mean 0.004 eV (0.6% of their mean size), and by at most 0.03."], "outcome": "The top is a saddle that was converged on DFT's forces, with a negative curvature along its mode. DFT relaxations from its two sides gave the structures before and after it. Those could stop at 0.05 eV/Å, so either may be a shelf and no true minimum.", "top_above_the_reactants_eV": {"rev-vdW-DF2": 1.54, "r²SCAN+rVV10": 1.57, "optB88-vdW": 1.54, "RPBE": 1.72, "range": "0.18 eV, 11% of their mean size (0.03 eV without RPBE)"}, "reaction_energy_eV": {"rev-vdW-DF2": 0.68, "r²SCAN+rVV10": 0.62, "optB88-vdW": 0.64, "RPBE": 0.81, "range": "0.19 eV, 28% of their mean size (0.06 eV without RPBE)", "signs": "agree"}, "rates": {"about": "By transition-state theory, at kT/h over the highest in free energy of the top and the two sides, with no tunnelling, diffusion or count of equivalent paths. Where two fragments meet, a constant is per site, and is to be multiplied by both coverages. The adsorbate's atoms vibrate harmonically on a rigid slab, with imaginary modes and those under 50 cm⁻¹ raised to that, which understates the entropy of what is loosely bound.", "°C": [200, 300, 400], "forward": {"rev-vdW-DF2_zero_point_change_to_the_top_eV": -0.07, "rev-vdW-DF2_prefactor_over_the_top_at_300_°C_per_s": "4.0e+12", "log10_rate_constant_per_s": {"rev-vdW-DF2": [-3.1, -0.3, 1.6], "r²SCAN+rVV10": [-3.4, -0.6, 1.4], "optB88-vdW": [-3.1, -0.3, 1.6], "RPBE": [-5.1, -1.9, 0.3], "range": [2.0, 1.6, 1.3], "range_without_RPBE": [0.3, 0.3, 0.2]}}, "backward": {"rev-vdW-DF2_zero_point_change_to_the_top_eV": 0.0, "rev-vdW-DF2_prefactor_over_the_top_at_300_°C_per_s": "4.3e+12", "log10_rate_constant_per_s": {"rev-vdW-DF2": [3.4, 5.0, 6.2], "r²SCAN+rVV10": [2.5, 4.2, 5.5], "optB88-vdW": [2.9, 4.6, 5.8], "RPBE": [2.9, 4.6, 5.8], "range": [0.9, 0.8, 0.7], "range_without_RPBE": [0.9, 0.8, 0.7]}}}, "in_rev-vdW-DF2": {"apart": {"CHCHCHCHC*": "C to 1 Al and 2 Rh (×2); H to 1 Rh", "CH*": "C to 2 Al and 2 Rh", "CHCHCHC*": "C to 1 Al and 2 Rh; C to 1 Al and 1 Rh"}, "along_the_path": {"before": {"eV_against_the_top_on_the_structures_mesh": -1.53, "parting_C6–C8_Å": 1.42, "bonded": "C to 1 Al and 2 Rh (×2); H to 1 Rh"}, "top": {"eV_against_the_top_on_the_structures_mesh": 0.0, "parting_C6–C8_Å": 2.39, "bonded": "C to 1 Al and 2 Rh (×2); C to 1 Al; C to 1 Al and 1 Rh"}, "after": {"eV_against_the_top_on_the_structures_mesh": -0.36, "parting_C6–C8_Å": 4.12, "bonded": "C to 1 Al and 2 Rh (×2); C to 1 Al; C to 1 Al and 1 Rh"}}, "at_the_top": {"bonds_to_the_slab_Å": {"C1–Rh(s)": [2.05, 2.05], "C1–Al(s)": [2.11], "C2–Al(s)": [2.38], "C6–Al(s)": [2.04], "C6–Rh(s)": [2.42], "C8–Rh(s)": [2.03, 2.06], "C8–Al(s)": [2.08]}, "own_bonds_Å": {"C1–C2": 1.39, "C2–H3": 1.1, "C2–C4": 1.44, "C4–H5": 1.1, "C4–C6": 1.4, "C6–H7": 1.1, "C8–H9": 1.1}, "bader_charge_e": -1.83, "bader_charges_e": {"C1": -0.64, "C2": -0.15, "H3": 0.05, "C4": -0.03, "H5": 0.04, "C6": -0.57, "H7": 0.04, "C8": -0.65, "H9": 0.08}, "work_function_eV": {"clean": 5.05, "with_it": 4.46}, "d_band_centre_of_the_bonded_atoms_when_clean_eV": -1.61, "largest_move_of_a_slab_atom_Å": 0.22, "wavenumbers_cm-1": "183i 119 162 241 278 347 394 424 456 499 559 693 729 761 806 837 884 960 1133 1205 1251 1338 1437 2988 2998 3023 3030", "structure_Å": "C1 0.00 0.00 1.23; C2 -0.85 0.56 2.17; H3 -0.47 1.41 2.75; C4 -2.22 0.21 2.46; H5 -2.63 0.69 3.36; C6 -3.08 -0.61 1.72; H7 -3.99 -0.89 2.26; C8 -1.61 -2.44 1.26; H9 -1.48 -2.50 2.35; Al(s) -1.24 1.02 -0.14; Rh(s) 1.40 0.69 -0.10; Rh(s) -0.20 -1.63 0.00; Al(s) -2.95 -1.57 -0.07; Rh(s) -3.80 0.84 -0.09; Rh(s) -1.88 -3.92 -0.09"}}, "run_times": ["a search for a fragment's poses with the learned potential PET-MAD (73 atoms): 525 s on 16 vCPUs (Intel Xeon).", "a search for a step's saddles with the learned potential PET-MAD (73 atoms): 289 s on 16 vCPUs (AMD EPYC).", "rev-vdW-DF2 search for a saddle and its ends in our DFT code, with the learned potential PET-MAD choosing the steps, 2 runs (73 atoms): 247 to 410 s each on 16 vCPUs (AMD EPYC).", "rev-vdW-DF2 relaxation of a slab in our DFT code (64 atoms): 21 s on 16 vCPUs (AMD EPYC).", "rev-vdW-DF2 single point on a slab in our DFT code, with a search for lower electronic states, 3 runs (64 to 73 atoms): 12 to 256 s each on 16 vCPUs (AMD EPYC).", "r²SCAN+rVV10 single point on a slab in our DFT code, with a search for lower electronic states, 2 runs (64 to 73 atoms): 55 to 99 s each on 16 vCPUs (AMD EPYC).", "optB88-vdW single point on a slab in our DFT code, with a search for lower electronic states, 2 runs (64 to 73 atoms): 19 to 36 s each on 16 vCPUs (AMD EPYC).", "RPBE single point on a slab in our DFT code, with a search for lower electronic states, 2 runs (64 to 73 atoms): 16 to 21 s each on 16 vCPUs (AMD EPYC).", "searches for saddles and their ends with a learned potential, and not DFT (73 atoms): 24 s on one shared H100.", "rev-vdW-DF2 force constants of an adsorbate by finite differences in our DFT code, 2 runs (73 atoms): 227 to 281 s each on 16 vCPUs (AMD EPYC)."]}